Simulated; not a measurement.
{"formula": "Y2CuSe", "space_group": "Cmcm", "property": "plasma frequency and Fermi velocity", "method": {"name": "r²SCAN", "program": "The DFT code and BoltzTraP2 26.3.1", "known_error": "In our tests on 28 metals, its plasma frequencies missed the measured ones by 13% in the median and were mostly too high, most of all in the magnets Fe and FeSn, at 1.7 and 2.6 times the measured."}, "notes": ["BoltzTraP2 interpolated the bands from 495 irreducible k-points. The sums over the Fermi surface are at 300 K, without spin–orbit coupling. The plasma frequency is Drude's, unscreened. All electrons are taken to have one mean free path λ, which isn't calculated. Correlations that make electrons heavier are left out."], "structure": {"cell": {"a": 3.974, "b": 22.745, "c": 4.076}, "sites": [["Y", "4c", 0, 0.0657, 0.25], ["Y", "4c", 0, 0.3208, 0.25], ["Cu", "4c", 0, 0.4627, 0.25], ["Se", "4c", 0, 0.1932, 0.25]], "relaxed_in": "r²SCAN", "starting_structure": "a calculated one from the Alexandria database"}, "values": {"plasma_frequency_eV": 2.97, "rms_fermi_velocity_1e5_m_per_s": 3.88, "resistivity_times_mean_free_path_1e-16_ohm_m2": 23.2, "lowest_plasma_frequency_eV": 1.76, "highest_plasma_frequency_eV": 3.55, "resistivity_times_mean_free_path_along_best_axis_1e-16_ohm_m2": 16.6, "resistivity_times_mean_free_path_along_worst_axis_1e-16_ohm_m2": 56.5}, "ground_state": {"method": "r²SCAN", "program": "dft", "energy_above_hull_meV_per_atom": 13, "magnetic_order": "none"}, "notes_on_the_results": {"notes": ["The plasma frequency is 3.55 eV along a, 3.27 along c and 1.76 along b, with a root mean square of 2.97. On their own k-mesh, these sums have 0.52 states per eV and atom at the Fermi level.", "The resistivity times λ is 16.6 × 10⁻¹⁶ Ω m² along a, 19.6 along c and 56.5 along b, with a harmonic mean of 23.2."]}, "run_times": {"this_property": ["r²SCAN single point with band energies (8 atoms, 240 k-points, bands at 96 k-points): 24 s on 4 vCPUs (AMD EPYC).", "r²SCAN single point with band energies, 4 runs (8 atoms, 240 k-points): from 13 s (bands at 239 k-points) to 18 s (bands at 495 k-points) on 16 vCPUs (AMD EPYC), summing to 58 s.", "BoltzTraP2, band interpolation and Boltzmann transport, 3 runs (8 atoms, 8 bands): from 4 s (96 irreducible k-points) to 5 s (495 irreducible k-points) on 4 vCPUs (AMD EPYC), summing to 13 s.", "Together these used 18 vCPU-minutes."]}}